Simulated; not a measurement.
{"formula": "PdAgAuBi", "space_group": "F-43m", "property": "optical response and colour of a metal", "method": {"name": "r²SCAN", "program": "dft", "known_error": "In our tests on 21 metals, its reflectance near 633 nm missed the measured one by 4 percentage points in the median, but by 19 to 28 in copper, TiN and AuAl₂, and in an earlier test by 38 in VN."}, "notes": ["The spectrum is that of independent particles, without local fields or spin–orbit coupling. The free electrons' damping isn't calculated, but taken as 0.1 eV. The transitions between bands are smeared by 0.1 eV, and their lifetimes, which would smooth peaks and dips, are left out.", "A reflectance is a flat surface's at normal incidence, and the colour is that of its mirror reflection in daylight. They and ε are means over polarisations. The film is free-standing and has that mean ε, and the sunlight is AM1.5G. The sphere is far smaller than the wavelength, and a value for a range is a mean over photon energy.", "r²SCAN puts the filled d bands of Ag and Au too high, so any transitions from them begin too low, in a true metal by some tenths of an eV.", "The lowest plasmon is taken as the first energy at which ε₁ rises through zero with an ε₂ under 2, or under 5 if that zero is sharp. The strongest peak of energy loss can lie far higher. Over 8 eV ε₁ often grazes zero, so the plasmon can be many eV wide, and another zero could have counted. Its energy hasn't been tested against measurement."], "structure": {"cell": {"a": 6.767}, "sites": [["Pd", "4a", 0, 0, 0], ["Ag", "4c", 0.25, 0.25, 0.25], ["Au", "4b", 0.5, 0.5, 0.5], ["Bi", "4d", 0.75, 0.75, 0.75]], "relaxed_in": "r²SCAN", "starting_structure": "a calculated one from the Alexandria database"}, "values": {"unscreened_plasma_energy_of_free_electrons_eV": 5.4, "lowest_plasmon_eV": 11.12, "interband_onset_eV": null, "reflectance_percent": {"450 nm": 58, "550 nm": 65, "633 nm": 63, "650 nm": 61}, "permittivity_at_633_nm": {"ε1": 0.99, "ε2": 39}, "interband_ε2": {"0.5 eV": 6.1, "0.75 eV": 6.8, "1 eV": 19, "1.25 eV": 35, "1.5 eV": 32, "2 eV": 38, "3 eV": 15, "5 eV": 5.3}, "colour_CIELAB": {"L*": 84, "a*": -1, "b*": 6, "C*": 6}, "sunlight_absorbed_by_an_opaque_piece_percent": 39, "daylight_through_a_10_nm_film_percent": 16, "absorption_of_a_small_sphere_in_water_um2_per_um3": {"400 to 700 nm": 13, "700 to 1350 nm": 4.1}, "mean_interband_ε2_from_800_to_2500_nm": 20}, "ground_state": {"method": "r²SCAN", "program": "dft", "energy_above_hull_meV_per_atom": 122, "magnetic_order": "none"}, "notes_on_the_results": {"notes": ["The mean ε₁ first rises through zero at 0.85 eV, but with an ε₂ of 14 that is too damped to count as a plasmon. The lowest zero that is sharp, or has little loss, is the plasmon at 11.12 eV.", "Up to 8 eV, the mean ε₂ of the transitions between bands has local peaks of 35 at 1.3 eV, 38 at 2.0 eV and 13 at 3.9 eV. It is already over 1 at 0.3 eV, the lowest energy that is looked at, so no onset is given. A clear window, in which it stays under 1 just above the plasmon, is looked for only where the plasmon lies under 5 eV.", "Between 0.5 and 5 eV, a small sphere of it in water absorbs with its most prominent peak at 3.48 eV, where its cross-section for each volume is 41 μm² per μm³ and ε is −2.5 + 9.1i. By 5 eV that cross-section has risen further, to 100. The sphere's plasmon needs ε₁ near −3.5 and a small ε₂."]}, "run_times": {"this_property": ["r²SCAN single point with independent-particle optics (4 atoms, 9×9×9 k-mesh, 65 bands, k·p interpolation between the k-points): 15 s on 4 vCPUs (AMD EPYC)."]}}